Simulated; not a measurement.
{"formula": "LaNbVO6", "space_group": "C2", "property": "electronic permittivity and Born charges", "method": {"name": "HSE06 perturbation theory, with the ions held, on the structure from r²SCAN+U (U = 1 eV on V), in its magnetic order", "program": "dft", "known_error": "In our tests of HSE06 on 15 magnetic insulators, beside four in which it gave no value or didn't finish, the electronic permittivity was typically 6% from the measured one, and no crystal's mean error was much over 10%, except in two compounds of Eu, whose values were 20 and 51% too high."}, "notes": ["The indices and the reflectance, at normal incidence, hold well below the gap and above the vibrations, and the polarisability is by Clausius and Mossotti's relation. A single permittivity is a mean over directions, and the single index and the reflectance follow from the mean electronic permittivity. The principal indices are listed lowest first, and the birefringence is their spread.", "Tensors have x along a and y in the plane of a and b, and a Born tensor is that of the atom at its site's listed position, with a row for each direction of the field. An element's sites are numbered in the structure's order.", "The remaining notes are on the crystal's structure and ground state.", "r²SCAN+U can choose the wrong magnetic order, or give one to a crystal that really has none.", "A U can give moments to a compound with one d electron that really has none, as it does the metal SrVO₃, and VO₂, whose ions really pair."], "caution": "Some of these results are doubtful; see the notes after them.", "values": {"electronic_permittivity": 4.53, "refractive_index": 2.13, "principal_refractive_indices": [1.959, 2.176, 2.237], "birefringence": 0.279, "reflectance_below_the_gap": 0.13, "electronic_polarisability_Å3_per_formula_unit": 15.5, "electronic_permittivity_tensor": [[4.96, 0, 0.23], [0, 4.74, 0], [0.23, 0, 3.88]], "born_charges_e": [{"site": "La", "mean": 4.71, "tensor": [[4.39, 0, 0.31], [0, 4.16, 0], [0.03, 0, 5.58]]}, {"site": "Nb", "mean": 6.35, "tensor": [[7.44, 0, -0.1], [0, 7.53, 0], [0.48, 0, 4.1]]}, {"site": "V", "mean": 5.07, "tensor": [[6.54, 0, 0.98], [0, 5.55, 0], [0.62, 0, 3.11]]}, {"site": "O1", "mean": -2.65, "tensor": [[-2.19, 0.06, 1.05], [0.03, -3.67, -0.04], [0.97, -0.17, -2.09]]}, {"site": "O2", "mean": -2.61, "tensor": [[-3.27, 0.53, -0.88], [0.57, -2.34, -0.79], [-0.84, -0.83, -2.22]]}, {"site": "O3", "mean": -2.81, "tensor": [[-3.72, -0.78, -0.77], [-0.82, -2.62, 0.77], [-0.69, 0.78, -2.09]]}]}, "structure": {"cell": {"a": 5.113, "b": 9.087, "c": 5.185, "beta": 91.37}, "sites": [["La", "2a", 0, 0, 0], ["Nb", "2b", 0, 0.6605, 0.5], ["V", "2b", 0, 0.3352, 0.5], ["O", "4c", 0.125, 0.4973, 0.2874], ["O", "4c", 0.1817, 0.1861, 0.2864], ["O", "4c", 0.1961, 0.8142, 0.2968]], "relaxed_in": "r²SCAN+U (U = 1 eV on V)", "starting_structure": "a calculated one from the Alexandria database"}, "ground_state": {"method": "r²SCAN+U", "program": "dft", "energy_above_hull_meV_per_atom": 61, "magnetic_order": "ferromagnetic", "kind_of_order_is_decided_in_this_method": false}, "notes_on_the_results": {"notes": ["Where the gap without exact exchange is narrow or closed, as it is here, HSE06's electronic permittivity can be far off.", "The structure's stability wasn't tested in HSE06. In r²SCAN+U a vibration at Γ is imaginary, at 62i cm⁻¹.", "The remaining notes are on the crystal's structure and ground state.", "The magnetic order is undecided, since the lowest states are too close to rank with confidence.", "The gap depends on the order: in r²SCAN+U and on the same k-points, another state, with opposed spins and no net moment, has a gap that is 0.07 eV wider."]}, "run_times": {"this_property": ["HSE06 single point (9 atoms, 72 k-points, spin-polarised): 13 min on 16 vCPUs (AMD EPYC).", "HSE06 DFPT permittivity and Born charges with their ground state (9 atoms, 72 k-points, further k-points of its own for the field's response, spin-polarised): 3.6 min on 32 vCPUs (Intel Xeon).", "Together these used 5.4 vCPU-hours."]}}